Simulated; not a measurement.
{"series": "Decomposition of AlI(L)2 in the gas", "what_changes": "the ligand L", "about": "These values are gathered from the members' own records, and the series may have further members that aren't given here. A pair of members is compared in the methods that have both. The methods disagree on it if two put it in opposite orders, each by more than any stated margin, and it's otherwise too close to tell if one is within that margin. Signs are counted likewise. A percentage is null where the mean size is within the margin. Agreement between methods doesn't show that they're right.", "quantities": [{"quantity": "log10 of the forward rate per second of the first step of decomposition, or of a ceiling on it, at 300 °C", "methods_and_checks": ["Single points in Gaussian bases in the DFT code, on PBE0-D3(BJ) structures, for the single steps that a search with the learned potential OrbMol-v2 found likeliest. Saddles have transition-state theory's rates, and bonds that break without one a ceiling, from rejoining at every collision. The rates are for 10 Pa of the vapour in 100 Pa of N2, and are forward ones alone, so less is lost where the products rejoin. Surfaces, chains and routes of several steps aren't counted, and can be far faster. Against 5 measured rates of silanes' and aluminium alkyls' eliminations at high pressure, the rates were off by a mean factor of 18.1 in ωB97M-V, 19.8 in PBE0-D3(BJ) and 86.0 in r²SCAN-D4. As free-energy barriers, in ωB97M-V, 8 differences between them of over 0.2 eV (0.68 on average) were 29% off, and 100% had the right sign. So ωB97M-V missed our pass mark (tenfold, with differences under 50% off and 85% right in sign). No transition metal's rate was checked, nor the slowing at low pressure."], "members": [{"member": "Al(C2H5)2I", "note": "In ωB97M-V at 300 °C the fastest is Al(C2H5)2I → AlH(C2H5)I + C2H4, which has the rate of its saddle. It's for single molecules, with no oligomer counted.", "ωB97M-V": 0.1, "PBE0-D3(BJ)": 0.7, "r²SCAN-D4": 1.7, "ωB97M(2)": -0.3, "CCSD(T)": -0.1}, {"member": "Al(CH3)2I", "note": "In ωB97M-V at 300 °C the fastest is Al(CH3)2I → Al(CH3)I + CH3, which has only a ceiling. It's for single molecules, with no oligomer counted.", "ωB97M-V": -13.7, "PBE0-D3(BJ)": -11.6, "r²SCAN-D4": -10.4, "ωB97M(2)": -13.4, "CCSD(T)": -12.8}, {"member": "Al(CH3CH(CH2)CH3)2I", "note": "In ωB97M-V at 300 °C the fastest is Al(CH3CH(CH2)CH3)2I → AlH(CH3CH(CH2)CH3)I + CH3C(CH2)CH3, which has the rate of its saddle. It's for single molecules, with no oligomer counted.", "ωB97M-V": 2.7, "PBE0-D3(BJ)": 3.4, "r²SCAN-D4": 4.5, "ωB97M(2)": 2.4, "CCSD(T)": 2.4}, {"member": "Al(N(CH3)2)2I", "note": "In ωB97M-V at 300 °C the fastest is Al(N(CH3)2)2I → AlH(N(CH3)2)I + CH3NCH2, which has the rate of its saddle. It's for single molecules, with no oligomer counted.", "ωB97M-V": -2.5, "PBE0-D3(BJ)": -1.8, "r²SCAN-D4": -1.0, "ωB97M(2)": -2.9, "CCSD(T)": -2.8}, {"member": "AlBr2I", "note": "In ωB97M-V at 300 °C the fastest is AlBr2I → AlBr2 + I, which has only a ceiling. It's for single molecules, with no oligomer counted.", "ωB97M-V": -15.9, "PBE0-D3(BJ)": -15.7, "r²SCAN-D4": -15.5, "ωB97M(2)": -16.6, "CCSD(T)": -16.6}, {"member": "AlF2I", "note": "In ωB97M-V at 300 °C the fastest is AlF2I → AlF2 + I, which has only a ceiling. It's for single molecules, with no oligomer counted.", "ωB97M-V": -17.2, "PBE0-D3(BJ)": -16.8, "r²SCAN-D4": -16.8, "ωB97M(2)": -17.2, "CCSD(T)": -17.6}, {"member": "AlH2I", "note": "In ωB97M-V at 300 °C the fastest is AlH2I → AlH + HI, which has the rate of its saddle. It's for single molecules, with no oligomer counted. Its own record has doubts.", "ωB97M-V": -12.3, "PBE0-D3(BJ)": -12.6, "r²SCAN-D4": -13.5, "ωB97M(2)": -12.7, "CCSD(T)": -11.8}], "agreement": {"margin": 0.5, "all methods": {"on_each_member's_sign": {"agree": 6, "disagree": 0, "too_close_to_tell": 1}, "on_each_pair's_order": {"agree": 20, "disagree": 1}}, "PBE0-D3(BJ) against ωB97M-V": {"on_each_member's_sign": {"agree": 6, "disagree": 0, "too_close_to_tell": 1}, "on_each_pair's_order": {"agree": 20, "disagree": 1}, "mean_difference": 0.629, "mean_absolute_difference_as_percent_of_the_mean_size": 7.8, "mean_absolute_difference_in_changes_between_members_as_percent_of_their_mean_size": 8.3}, "r²SCAN-D4 against ωB97M-V": {"on_each_member's_sign": {"agree": 6, "disagree": 0, "too_close_to_tell": 1}, "on_each_pair's_order": {"agree": 20, "disagree": 1}, "mean_difference": 1.11, "mean_absolute_difference_as_percent_of_the_mean_size": 15.8, "mean_absolute_difference_in_changes_between_members_as_percent_of_their_mean_size": 17.0}, "ωB97M(2) against ωB97M-V": {"on_each_member's_sign": {"agree": 6, "disagree": 0, "too_close_to_tell": 1}, "on_each_pair's_order": {"agree": 21, "disagree": 0}, "mean_difference": -0.271, "mean_absolute_difference_as_percent_of_the_mean_size": 3.9, "mean_absolute_difference_in_changes_between_members_as_percent_of_their_mean_size": 3.8}, "CCSD(T) against ωB97M-V": {"on_each_member's_sign": {"agree": 6, "disagree": 0, "too_close_to_tell": 1}, "on_each_pair's_order": {"agree": 21, "disagree": 0}, "mean_difference": -0.0714, "mean_absolute_difference_as_percent_of_the_mean_size": 5.1, "mean_absolute_difference_in_changes_between_members_as_percent_of_their_mean_size": 6.5}}}]}